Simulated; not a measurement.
{"formula": "PuMgSnH", "space_group": "P4/nmm", "property": "relaxed structure and formation energy", "method": {"name": "r²SCAN", "program": "dft", "known_error": "On compounds of Pa to Cm in our tests, with or without rVV10, it missed over 50 measured formation enthalpies by 0.07 to 0.08 eV per atom and 147 volumes by 2.2% on average."}, "notes": ["A learned potential took the relaxation's first steps, and DFT finished it. No distortion of lower symmetry was looked for, except any that an order of spins or orbitals brings, so the crystal may be unstable against one.", "The values with spin–orbit coupling rest on a further run, with no atom moved and the spins started along c. All the others leave it out. With Pa to Cm we haven't tested the coupling's effect on the formation energy against measurement, and it can differ much between functionals and between programs.", "The hull is built from a list of measured and predicted phases of these elements, in the same method. Most of those were relaxed by a learned potential and then loosely by DFT, which in a few left the potential's cell as it was.", "In our tests the cohesive energies of Th to Cm missed by up to 1 eV per atom.", "The density takes Pu's mass number as 244.", "The states at the Fermi level are averaged over about 0.1 eV.", "The formation energy leaves out zero-point energy, which matters with so much hydrogen.", "Our list of phases has no other structure of this formula, so none was compared.", "A partly filled 5f shell has several states in r²SCAN, and a calculation can end in one that is up to 0.1 eV per atom above the lowest, with another gap and another ranking of the magnetic orders. In our tests, r²SCAN's volumes for metals with moments on plutonium ran from 6% too small to 10% too large.", "The moments on plutonium are the spins alone, without the orbital moment, which opposes the spin and is usually as large or larger. The real moments on plutonium, and their order, may be quite different, and in many such metals they vanish. With five 5f electrons plutonium's real moment is about 1 μB at most, and with six it is zero, so a larger spin here doesn't mean a larger real moment.", "Plutonium has no stable isotope, so this crystal is radioactive.", "DFT can miss strong correlation in the 5f bands of plutonium, so the real states at the Fermi level may be quite different.", "r²SCAN can give a metal moments that are too large, or that the real one lacks, and can choose the wrong order."], "caution": "Some of these results are doubtful; see the notes after them.", "values": {"formation_energy_eV_per_atom": -0.514, "energy_above_hull_meV_per_atom": 0, "cohesive_energy_eV_per_atom": 3.15, "band_gap_eV": 0.0, "states_at_fermi_level_per_eV_per_atom": 0.53, "unenhanced_sommerfeld_coefficient_mJ_per_K2_per_mol_of_atoms": 1.25, "density_g_per_cm3": 8.11, "volume_Å3_per_atom": 19.86, "magnetic_order": "antiferromagnetic", "kind_of_order_is_decided_in_this_method": true, "net_moment_μB_per_formula_unit": 0.0, "formation_energy_with_spin_orbit_eV_per_atom": -0.495, "band_gap_with_spin_orbit_eV": 0.0, "states_at_fermi_level_with_spin_orbit_per_eV_per_atom": 0.73, "dimensions_of_bonding": 3, "is_polar": false, "nearest_neighbours_Å": {"Pu–H": 2.42, "Mg–Sn": 2.89}, "neighbours": {"Pu": "4 H at 2.42 Å and 5 Sn (1 at 3.29 and 4 at 3.33 Å)", "Mg": "4 Sn at 2.89 Å and 4 Mg at 3.09 Å", "Sn": "4 Mg at 2.89 Å and 5 Pu (1 at 3.29 and 4 at 3.33 Å)", "H": "4 Pu at 2.42 Å"}, "shortest_distances_of_other_pairs_Å": {"Pu–Pu": 3.72, "Pu–Mg": 3.81}, "lowest_mixture_of_other_formulas": [{"formula": "PuH2", "space_group": "Fm-3m", "share_of_atoms": 0.375, "formation_energy_eV_per_atom": -0.638, "structure_is_from": "the Materials Project"}, {"formula": "PuMgSn2", "space_group": "P4/mmm", "share_of_atoms": 0.25, "formation_energy_eV_per_atom": -0.482, "structure_is_from": "OQMD"}, {"formula": "Mg2Sn", "space_group": "Fm-3m", "share_of_atoms": 0.188, "formation_energy_eV_per_atom": -0.26, "structure_is_from": "the Materials Project"}, {"formula": "PuMgSn", "space_group": "P6_3/mmc", "share_of_atoms": 0.188, "formation_energy_eV_per_atom": -0.502, "structure_is_from": "Alexandria"}], "energy_above_that_mixture_meV_per_atom": -11}, "structure": {"origin_choice": 2, "cell": {"a": 4.376, "c": 8.298}, "sites": [["Pu", "2c", 0.25, 0.25, 0.3756], ["Mg", "2a", 0.75, 0.25, 0], ["Sn", "2c", 0.25, 0.25, 0.7725], ["H", "2b", 0.75, 0.25, 0.5]], "relaxed_in": "r²SCAN", "before_relaxation": {"source": "a calculated one from the Alexandria database", "space_group": "P4/nmm", "origin_choice": 2, "cell": {"a": 4.325, "c": 8.276}, "sites": [["Pu", "2c", 0.25, 0.25, 0.3806], ["Mg", "2a", 0.75, 0.25, 0], ["Sn", "2c", 0.25, 0.25, 0.7661], ["H", "2b", 0.75, 0.25, 0.5]]}}, "notes_on_the_results": {"notes": ["Through its 4 H, Pu shares edges with 4 Pu, and corners with 4 Pu (Pu–H–Pu 130°). That count leaves out Mg and Sn.", "The formation energy is relative to distorted δ-Pu (not its usual form, antiferromagnetic in r²SCAN, unlike the real metal), hcp Mg, grey Sn and H₂ molecules.", "In its magnetic order, a distortion shifts atoms by up to 0.04 Å, which is averaged out in the structure that is given. Before that averaging, half of Pu has 4 H (3 at 2.42 and 1 at 2.43 Å) and half has 4 H (1 at 2.40, 1 at 2.41 and 2 at 2.43 Å).", "Spin–orbit coupling's change in the states at the Fermi level is so large that it may come from a sharp peak in the density of states, and is then unreliable."]}, "run_times": {"relaxation_and_ground_state": ["The learned potential PET-OMat, first guess at the structure, which DFT may not use (8 atoms): 16 s on 4 vCPUs (AMD EPYC).", "r²SCAN single point, 8 runs (spin-polarised): from 16 s (8 atoms, 64 k-points) to 75 s (8 atoms, 512 k-points) on 4 vCPUs (Intel Xeon), summing to 5.7 min.", "r²SCAN single point, 9 runs (spin-polarised): from 19 s (16 atoms, 96 k-points, light settings) to 23 min (32 atoms, 48 k-points, light settings) on 16 vCPUs, summing to 54 min.", "r²SCAN single point (32 atoms, 128 k-points, spin-polarised): 32 min on 32 vCPUs (Intel Xeon).", "r²SCAN relaxation, 2 runs (spin-polarised): 61 s (8 atoms, 294 k-points, 8 steps) and 1.7 min (16 atoms, 108 k-points, 5 steps) on 16 vCPUs (Intel Xeon).", "r²SCAN relaxation, 3 runs (32 atoms, spin-polarised): from 53 min to 3.6 h (both of those: 72 k-points, 7 steps) on 32 vCPUs (Intel Xeon), summing to 6.7 h.", "r²SCAN relaxation, with its SCF unconverged, 3 runs (32 atoms, spin-polarised): from 5.9 min (72 k-points) to 25 min (72 k-points, 2 steps) on 16 vCPUs (Intel Xeon), summing to 53 min.", "r²SCAN single point, with its SCF unconverged (32 atoms, 128 k-points, spin-polarised): 9.6 min on 16 vCPUs (Intel Xeon).", "r²SCAN single point with band energies, with its SCF unconverged, 2 runs (32 atoms, 128 k-points, bands at 202 k-points, spin-polarised): 7.7 to 10 min each on 16 vCPUs.", "r²SCAN single point with band energies (32 atoms, 128 k-points, bands at 202 k-points, spin-polarised): 59 min on 32 vCPUs (Intel Xeon).", "r²SCAN single point with density of states (32 atoms, 36 k-points, 288-point k-mesh for the density of states, spin-polarised): 14 min on 16 vCPUs (AMD EPYC).", "r²SCAN+SOC single point with density of states, with its SCF unconverged (32 atoms, 36 k-points, 288-point k-mesh for the density of states): 48 min on 16 vCPUs (Intel Xeon).", "r²SCAN+SOC single point with density of states (32 atoms, 36 k-points, 288-point k-mesh for the density of states): 49 min on 32 vCPUs (AMD EPYC).", "Together these used 342 vCPU-hours."]}}